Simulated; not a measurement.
{"film": "amorphous Al₂O₃", "guest": "Ca", "charge": "+2", "method": "Plane-wave PAW DFT in our DFT code, at Γ, in fixed periodic cells with one added atom of the guest. Many starts were proposed by a learned potential, and r²SCAN found every structure here, with a cutoff of 330 eV, coarse grids and a held total spin. Energies are single points at those structures, with a free spin and the program's search for lower electronic states, in r²SCAN, r²SCAN+rVV10 and PBEsol at 570 eV, and in HSE06 and DD-PBE0 at 510 eV. (The cutoffs are smooth, and the program's warnings quote their upper ends, 10% higher.) Another method may prefer another site, spin or path than r²SCAN's. DD-PBE0 is PBE0 with 1/ε∞ of exact exchange, here 0.36. A full shell with a wide gap was tested for a magnetic state only in r²SCAN. There is no spin–orbit coupling, and no thermal or zero-point term. A cell's highest filled and lowest empty Kohn–Sham levels are given where they lie at the guest, shifted for its images, which can put them outside the gap.", "cells": "The film is modelled by 6 periodic cells, with no surface, which were chosen from 8 for a low energy and a wide gap. First the learned potential PET-MAD-S 1.6 quenched them from the melt at a median rate of about 60 K/ps, with springs to keep hot anions from pairing. r²SCAN, in an earlier build of our DFT code, then aged each by keeping whichever of over 100 local disturbances lowered it, and r²SCAN+rVV10 relaxed it to zero stress. This record uses 4 of them.", "check_against_measurements": "This film and charge haven't been checked. In the method's main check, which it missed, singly charged ions' barriers in SiO₂ and As₂Se₃ were about a quarter too low. Six looser comparisons were from 56% too low to 31% too high, and four disputed or doubtful measurements were missed by factors of 2 to 9.", "known_errors": "Cells' barriers scatter by a median 21% of their mean. A missed chain leaves a barrier too high, and a missed site too low. Searched twice as hard from another seed, 11 barriers under 2.8 eV moved by a mean of 7% (37% at worst). Higher ones are usually too high: 11 moved by a mean of 12% (39% at worst), mostly downwards. The RPA, at r²SCAN's structures, differed from 113 full shells' barriers by a mean of 4%, and VASP's r²SCAN from 14 barriers by 1%. In cells four times as large, 9 barriers at charge +1 moved by a mean of 1.4%, and 3 other saddles weren't found again. Real films have rarer and deeper traps, and other defects, than a few small cells do.", "film_alone": {"atoms_in_a_cell": {"Al": 44, "O": 66}, "density_g_per_cm3": 3.18, "r²SCAN_permittivity_at_Γ_as_a_median_of_three_cells": {"static": 7.99, "optical": 2.79}, "gap_at_Γ_eV": {"r²SCAN": 4.46, "r²SCAN+rVV10": 4.38, "PBEsol": 3.7, "HSE06": 5.53, "DD-PBE0": 7.41}}, "definitions": "A cell's barrier is the highest top on the lowest chain of hops found that takes the guest from its lowest site to a site at least 10 Å away, and counts from the lowest site. The search, in r²SCAN, pulled the guest from the low sites in many directions, ran elastic bands between some of them, converged the saddles that mattered, and relaxed to both sides of each. The other methods were run only at the first site and r²SCAN's one or two highest tops, so they can miss their own highest. It's that atom's own barrier, with no field and no other defect. The charge is the whole cell's, and the barrier has no correction for its images. The film's strain energy is that of its atoms as they stand, with the guest taken away, over the untouched film. Its lasting change compares the last site with the first, each emptied and relaxed. Two of the film's atoms count as bonded up to 0.33 Å over their covalent radii's sum, unless both are Si, Ge, B or P and they share two or more N, O or C neighbours. A bond is listed as broken or made only if their distance also changes by over 0.5 Å, and a metal's contacts with metals, Si or Ge aren't listed.", "this_charge's_mean_energy_over_the_stablest_at_mid-gap_eV": {"r²SCAN": 0.0, "HSE06": 0.0}, "methods_spread_percent_of_r²SCAN's": 6, "methods_agree_on_the_cells'_order": false, "rates": {"about": "log₁₀ of the rate a second of such a move, from each method's mean barrier, with an assumed prefactor of 10¹³ a second, no field, and the film and the charge unchanged. An error of 0.2 eV is 1.5 powers of ten at 400 °C.", "100 °C": {"r²SCAN": -44.7, "r²SCAN+rVV10": -45.3, "PBEsol": -43.3, "HSE06": -42.8, "DD-PBE0": -42.1, "r²SCAN's_slowest_and_fastest_cells": [-65.0, -37.2]}, "400 °C": {"r²SCAN": -19.0, "r²SCAN+rVV10": -19.3, "PBEsol": -18.2, "HSE06": -17.9, "DD-PBE0": -17.5, "r²SCAN's_slowest_and_fastest_cells": [-30.2, -14.8]}}, "by_cell": {"cell 1": {"search": "6 paths that a learned potential proposed, 412 pulls and 18 bands met 129 sites and 48 converged saddles, in 16,466 force calls, of which the last 4,966 gained little or nothing. It had gone on from a lower site that was found after it first ended.", "r²SCAN": {"lowest_site": {"film's_bonds_changed": {"broken": {"Al–O": 6}, "made": {"Al–O": 6}}, "neighbours_Å": "O 2.29, O 2.32, O 2.47, O 2.54, O 2.55, O 2.56, O 3.00", "guest's_Bader_charge_e": 1.63, "cell's_moment_μB": 0, "highest_filled_level": {"over_the_film's_valence_edge_eV": -0.45, "share_on_the_guest": 0.01}, "film's_strain_energy_eV": 2.77, "atoms_within_3.6_Å_of_the_guest_xyz": "O -1.35 -0.61 -1.75; O 0.47 1.32 -1.85; O 1.66 -1.63 0.84; O -2.01 -0.23 1.54; O -1.90 1.61 -0.54; O 1.48 2.01 0.56; Al -1.29 1.14 -2.28; O 1.84 -0.90 -2.19; Al 1.12 2.79 -1.03; O 3.23 0.25 -0.49; O -1.08 -2.88 1.18; Al -3.14 0.88 0.50; Al 2.81 -1.56 -0.74; Al -2.65 -1.86 0.75; Al 0.71 -3.10 1.15; Al 2.19 0.85 -2.68; Al 3.21 1.39 0.79"}, "highest_top": {"distance_from_the_lowest_site_Å": 2.3, "film's_bonds_changed_since_then": {"broken": {"Al–O": 8}, "made": {"Al–O": 6}}, "neighbours_Å": "O 2.17, O 2.31, O 2.43, O 2.65, O 2.75, O 2.84, O 2.85, O 2.96", "guest's_Bader_charge_e": 1.61, "cell's_moment_μB": 0, "highest_filled_level": {"over_the_film's_valence_edge_eV": -0.48, "share_on_the_guest": 0.01}, "film's_strain_energy_eV": 5.85, "atoms_within_3.6_Å_of_the_guest_xyz": "O 0.52 -1.35 -1.61; O 0.38 1.10 1.99; O -1.65 -1.79 0.05; O -0.48 -1.28 2.27; Al -1.25 0.45 2.41; O 2.50 0.17 -1.13; Al 1.32 0.04 -2.48; O -1.30 2.51 -0.33; O 1.44 2.46 -0.06; O 0.36 1.65 -2.43; O -2.79 0.08 1.47; Al -0.76 -2.81 1.27; Al -0.62 -2.70 -1.61; Al 0.79 2.77 1.56; Al 0.16 3.04 -1.23; Al 2.99 1.64 -0.28; O 3.15 1.01 1.37"}, "hops": [{"top_eV": 3.88, "neighbours_at_the_top_Å": "O 2.17, O 2.31, O 2.43, O 2.65, O 2.75, O 2.84, O 2.85, O 2.96", "next_site_eV": 1.72, "neighbours_there_Å": "O 2.34, O 2.36, O 2.40, O 2.48, O 2.75, O 2.79, O 2.97, O 2.99", "guest_moves_Å": 4.8, "film's_largest_move_Å": 1.4, "lesser_sites_passed": 1}, {"top_eV": 2.55, "neighbours_at_the_top_Å": "O 2.23, O 2.37, O 2.47, O 2.59, O 2.60, O 2.84, O 2.94, O 2.94", "next_site_eV": 2.09, "neighbours_there_Å": "O 2.18, O 2.38, O 2.44, O 2.57, O 2.59, O 2.85, O 2.91, O 3.02", "guest_moves_Å": 0.7, "film's_largest_move_Å": 1.4, "lesser_sites_passed": 1}, {"top_eV": 3.55, "neighbours_at_the_top_Å": "O 2.10, O 2.18, O 2.21, O 2.55, O 2.78, O 2.93", "next_site_eV": 3.08, "neighbours_there_Å": "O 2.20, O 2.20, O 2.25, O 2.34, O 2.37, O 2.55, Al 2.65, O 2.70", "guest_moves_Å": 2.8, "film's_largest_move_Å": 0.5, "lesser_sites_passed": 1}, {"top_eV": 3.5, "neighbours_at_the_top_Å": "O 2.26, O 2.28, O 2.31, O 2.45, O 2.49, O 2.55, O 2.56, Al 2.82, O 3.01", "next_site_eV": 1.8, "neighbours_there_Å": "O 2.29, O 2.42, O 2.42, O 2.43, O 2.45, O 2.46, O 2.52, Al 2.73, O 2.73, Al 2.78", "guest_moves_Å": 1.9, "film's_largest_move_Å": 1.5}, {"top_eV": 2.91, "neighbours_at_the_top_Å": "O 2.14, O 2.36, O 2.53, O 2.57, O 2.61, Al 2.61, O 2.75, O 2.77, O 2.80", "next_site_eV": 1.58, "neighbours_there_Å": "O 2.23, O 2.29, O 2.37, O 2.41, O 2.45, O 2.63, O 2.63", "guest_moves_Å": 3.9, "film's_largest_move_Å": 0.3, "lesser_sites_passed": 1}, {"top_eV": 3.15, "neighbours_at_the_top_Å": "O 2.08, O 2.13, O 2.17, O 2.19, O 2.81, O 2.86", "next_site_eV": 0.43, "neighbours_there_Å": "O 2.28, O 2.30, O 2.38, O 2.48, O 2.65, O 2.65, O 2.76", "guest_moves_Å": 5.6, "film's_largest_move_Å": 0.3, "lesser_sites_passed": 1}], "film's_bonds_changed_at_the_end": {"broken": {"Al–O": 6}, "made": {"Al–O": 5}}, "lasting_change_in_the_film_eV": -0.82}}, "cell 2": {"search": "16 paths that a learned potential proposed, 516 pulls and 14 bands met 167 sites and 73 converged saddles, in 19,828 force calls, of which the last 4,864 gained little or nothing. It had gone on from a lower site that was found after it first ended.", "r²SCAN": {"lowest_site": {"film's_bonds_changed": {"broken": {"Al–O": 8}, "made": {"Al–O": 9}}, "neighbours_Å": "O 2.13, O 2.24, O 2.27, O 2.28, O 2.56, O 2.90", "guest's_Bader_charge_e": 1.6, "cell's_moment_μB": 0, "film's_strain_energy_eV": 2.37, "atoms_within_3.6_Å_of_the_guest_xyz": "O 0.35 -0.67 2.00; O 1.40 -1.45 -0.98; O -1.95 0.57 -1.02; O 0.44 2.21 -0.33; O 0.50 0.54 -2.45; O -2.33 -0.57 1.63; O -0.67 -2.94 0.30; Al -1.28 0.44 -2.75; Al 1.77 -0.69 -2.50; Al -3.18 -0.36 -0.07; Al 0.83 -3.04 -0.67; Al 0.60 2.40 -2.12; Al 2.11 2.48 0.18; Al -1.19 -0.95 3.02; O 1.84 2.08 1.93; Al 0.94 1.02 3.11; Al -2.05 2.54 -1.01; O 3.37 1.15 -0.07"}, "highest_top": {"distance_from_the_lowest_site_Å": 4.1, "film's_bonds_changed_since_then": {"broken": {"Al–O": 16}, "made": {"Al–O": 14}}, "neighbours_Å": "O 2.17, O 2.23, O 2.24, O 2.26, Al 2.60, O 2.60, O 2.63, O 2.64, O 2.74", "guest's_Bader_charge_e": 1.52, "cell's_moment_μB": 0, "film's_strain_energy_eV": 2.07, "atoms_within_3.6_Å_of_the_guest_xyz": "O -0.53 -0.76 1.96; O -1.53 1.45 0.72; O 1.78 -1.12 0.77; O 0.35 -1.28 -1.83; Al -1.42 1.91 -1.04; O 2.34 0.27 -1.11; O -2.12 0.26 -1.54; O -0.13 1.42 -2.22; Al 1.92 -1.54 -0.99; Al -0.79 -0.21 -2.60; O 1.73 1.34 1.66; Al 1.18 -0.21 2.47; Al -1.95 0.46 2.18; Al 2.96 1.08 0.37; O -1.94 -2.40 -1.07; O -0.36 3.25 -0.29; O 1.08 -3.17 -0.40; Al -0.43 -3.12 -1.48; Al 1.51 -2.79 1.49"}, "hops": [{"top_eV": 1.89, "neighbours_at_the_top_Å": "O 2.12, O 2.23, O 2.24, O 2.32, O 2.32", "next_site_eV": 1.15, "neighbours_there_Å": "O 2.20, O 2.26, O 2.30, O 2.31, O 2.39, O 2.40, O 2.64", "guest_moves_Å": 1.7, "film's_largest_move_Å": 1.8, "lesser_sites_passed": 2}, {"top_eV": 3.68, "neighbours_at_the_top_Å": "O 2.02, O 2.13, O 2.29, O 2.46, O 2.56, O 2.61, Al 2.62, O 2.94, O 3.01", "next_site_eV": 0.35, "neighbours_there_Å": "O 2.20, O 2.21, O 2.34, O 2.46, O 2.49, O 2.52, O 2.57", "guest_moves_Å": 3.8, "film's_largest_move_Å": 0.7, "lesser_sites_passed": 2}, {"top_eV": 1.51, "neighbours_at_the_top_Å": "O 2.18, O 2.19, O 2.28, O 2.30, O 2.52, O 2.54, O 2.55", "next_site_eV": 0.57, "neighbours_there_Å": "O 2.23, O 2.25, O 2.27, O 2.40, O 2.40, O 2.60, O 2.75, O 2.89", "guest_moves_Å": 1.8, "film's_largest_move_Å": 1.3, "lesser_sites_passed": 2}, {"neighbours_at_the_top_Å": "O 2.17, O 2.23, O 2.24, O 2.26, Al 2.60, O 2.60, O 2.63, O 2.64, O 2.74", "next_site_eV": 0.21, "neighbours_there_Å": "O 2.21, O 2.24, O 2.31, O 2.36, O 2.46, O 2.50, O 2.78", "guest_moves_Å": 9.3, "film's_largest_move_Å": 1.4, "lesser_sites_passed": 6}, {"top_eV": 1.4, "neighbours_at_the_top_Å": "O 2.23, O 2.26, O 2.28, O 2.39, O 2.42, O 2.64, O 2.67", "next_site_eV": 0.57, "neighbours_there_Å": "O 2.23, O 2.25, O 2.27, O 2.40, O 2.40, O 2.60, O 2.75, O 2.89", "guest_moves_Å": 2.0, "film's_largest_move_Å": 1.4, "lesser_sites_passed": 1}, {"top_eV": 2.32, "neighbours_at_the_top_Å": "O 2.26, O 2.26, O 2.30, O 2.32, O 2.43, O 2.61, Al 2.62, O 2.84", "next_site_eV": 2.14, "neighbours_there_Å": "O 2.29, O 2.31, O 2.33, O 2.34, O 2.35, O 2.36, O 2.71", "guest_moves_Å": 2.2, "film's_largest_move_Å": 0.8}], "film's_bonds_changed_at_the_end": {"broken": {"Al–O": 13}, "made": {"Al–O": 9}}, "lasting_change_in_the_film_eV": -1.17}}, "cell 3": {"search": "6 paths that a learned potential proposed, 390 pulls and 18 bands met 128 sites and 53 converged saddles, in 15,262 force calls, of which the last 4,826 gained little or nothing.", "r²SCAN": {"lowest_site": {"film's_bonds_changed": {"broken": {"Al–O": 1}, "made": {"Al–O": 2}}, "neighbours_Å": "O 2.25, O 2.25, O 2.25, O 2.37, O 2.38, O 2.42, O 2.46", "guest's_Bader_charge_e": 1.56, "cell's_moment_μB": 0, "highest_filled_level": {"over_the_film's_valence_edge_eV": -1.07, "share_on_the_guest": 0.02}, "film's_strain_energy_eV": 2.34, "atoms_within_3.6_Å_of_the_guest_xyz": "O -2.10 0.02 0.79; O -0.18 2.21 0.39; O -0.07 -2.05 0.92; O 0.81 -1.57 -1.58; O 2.21 0.66 -0.61; O -1.70 -0.51 -1.65; O 1.25 -0.13 2.12; Al -1.86 1.83 0.93; Al 2.69 0.20 1.12; Al 2.31 -0.64 -1.86; Al 0.32 -3.06 -0.51; Al -0.68 -1.63 -2.59; Al -2.98 -1.01 -0.37; O 0.80 2.11 -2.37; Al 0.63 -1.77 2.69; Al -2.24 1.07 -2.18; O -2.47 2.08 -0.79; Al 0.98 2.99 1.36; O -1.29 1.70 2.71; Al 0.22 0.94 3.41; O 3.20 -1.40 0.65; Al 2.26 2.44 -1.29"}, "highest_top": {"distance_from_the_lowest_site_Å": 4.9, "film's_bonds_changed_since_then": {"broken": {"Al–O": 6}, "made": {"Al–O": 6}}, "neighbours_Å": "O 2.09, O 2.13, O 2.23, O 2.24, O 2.58, O 2.80", "guest's_Bader_charge_e": 1.53, "cell's_moment_μB": 0, "film's_strain_energy_eV": 5.09, "atoms_within_3.6_Å_of_the_guest_xyz": "O -0.83 -0.79 -1.75; O 1.43 1.56 0.20; O -0.32 0.21 2.19; O 1.75 -1.14 -0.82; O -1.96 1.57 -0.62; Al 0.73 1.79 1.80; O -1.32 -2.38 0.68; Al -2.21 0.27 -1.74; Al -0.90 -1.49 2.26; Al 0.58 -1.22 -2.70; O 1.01 -2.53 1.56; O -0.66 2.97 0.96; Al 2.06 -2.60 0.10; Al 2.94 -0.10 -1.61; Al -2.58 -2.28 -0.57"}, "hops": [{"top_eV": 3.63, "neighbours_at_the_top_Å": "O 2.08, O 2.19, O 2.23, O 2.38, O 2.55, O 2.66, O 2.98", "next_site_eV": 3.34, "neighbours_there_Å": "O 2.12, O 2.19, O 2.29, O 2.31, O 2.40, O 2.52", "guest_moves_Å": 3.7, "film's_largest_move_Å": 0.9, "lesser_sites_passed": 2}, {"top_eV": 3.71, "neighbours_at_the_top_Å": "O 2.09, O 2.13, O 2.23, O 2.24, O 2.58, O 2.80", "next_site_eV": 1.44, "neighbours_there_Å": "O 2.19, O 2.35, O 2.38, O 2.41, O 2.50, O 2.74", "guest_moves_Å": 4.3, "film's_largest_move_Å": 1.0, "lesser_sites_passed": 1}, {"top_eV": 3.62, "neighbours_at_the_top_Å": "O 2.11, O 2.13, O 2.14, O 2.23, O 2.44, O 2.73", "next_site_eV": 2.89, "neighbours_there_Å": "O 2.09, O 2.09, O 2.20, O 2.22, O 2.42, O 2.67", "guest_moves_Å": 2.4, "film's_largest_move_Å": 1.3, "lesser_sites_passed": 2}, {"top_eV": 3.11, "neighbours_at_the_top_Å": "O 2.08, O 2.12, O 2.27, O 2.29, O 2.45, O 2.47", "next_site_eV": 1.31, "neighbours_there_Å": "O 2.16, O 2.25, O 2.25, O 2.36, O 2.55", "guest_moves_Å": 2.4, "film's_largest_move_Å": 0.9, "lesser_sites_passed": 1}, {"top_eV": 2.36, "top_is": "the highest point of a pull or a band, as no saddle converged", "neighbours_at_the_top_Å": "O 2.17, O 2.21, O 2.31, O 2.64, O 2.81, O 2.88", "next_site_eV": 1.72, "neighbours_there_Å": "O 2.19, O 2.27, O 2.30, O 2.62, O 2.62, O 2.68, O 2.69, O 2.78", "guest_moves_Å": 3.1, "film's_largest_move_Å": 0.9, "lesser_sites_passed": 1}, {"top_eV": 3.38, "top_is": "the highest point of a pull or a band, as no saddle converged", "neighbours_at_the_top_Å": "O 2.09, O 2.19, O 2.33, O 2.37, O 2.41, O 2.50, Al 2.60, O 2.73", "next_site_eV": 3.21, "neighbours_there_Å": "O 2.18, O 2.20, O 2.24, O 2.31, O 2.31, O 2.67, O 2.70", "guest_moves_Å": 2.7, "film's_largest_move_Å": 0.8}], "film's_bonds_changed_at_the_end": {"broken": {"Al–O": 6}, "made": {"Al–O": 5}}, "lasting_change_in_the_film_eV": -0.25}}, "cell 4": {"search": "11 paths that a learned potential proposed, 791 pulls and 24 bands met 301 sites and 97 converged saddles, in 33,748 force calls, of which the last 1,441 gained little or nothing. It had gone on from a lower site that was found after it first ended.", "r²SCAN": {"lowest_site": {"film's_bonds_changed": {"broken": {"Al–O": 15}, "made": {"Al–O": 19}}, "neighbours_Å": "O 2.31, O 2.31, O 2.42, O 2.47, O 2.57, O 2.65", "guest's_Bader_charge_e": 1.65, "cell's_moment_μB": 0, "film's_strain_energy_eV": 2.7, "atoms_within_3.6_Å_of_the_guest_xyz": "O 2.13 -0.21 -0.87; O -0.25 0.44 2.26; O -1.25 0.83 -1.90; O 0.32 -2.26 0.95; O 0.63 2.44 0.52; O -2.54 -0.76 -0.01; Al -0.27 2.17 1.99; Al -2.78 0.25 -1.42; O 2.24 -0.56 2.17; Al 1.89 -1.43 -2.11; O 0.79 -2.76 -1.65; Al 0.78 -0.41 3.40; Al 1.99 -2.26 1.80"}, "highest_top": {"distance_from_the_lowest_site_Å": 5.7, "film's_bonds_changed_since_then": {"broken": {"Al–O": 7}, "made": {"Al–O": 6}}, "neighbours_Å": "O 2.13, O 2.16, O 2.30, O 2.44, O 2.62, O 2.64, O 2.70, Al 2.90", "guest's_Bader_charge_e": 1.54, "cell's_moment_μB": 0, "film's_strain_energy_eV": 5.02, "atoms_within_3.6_Å_of_the_guest_xyz": "O 2.10 0.29 0.14; O -0.22 1.02 -1.89; O -0.72 1.15 1.86; O -1.86 -1.29 0.91; O -1.38 -1.55 -1.60; O 0.93 -2.43 0.46; Al -2.28 0.53 1.32; O 1.10 -0.97 2.27; Al 2.31 -1.28 0.84; Al -0.54 -0.61 -2.70; Al -0.22 -2.16 1.92; Al 1.10 2.26 -1.73; O -2.83 1.33 -0.06; O 0.83 3.07 -0.24; Al 0.45 0.41 3.21; Al -2.61 -2.27 -0.61"}, "hops": [{"top_eV": 0.66, "neighbours_at_the_top_Å": "O 2.26, O 2.32, O 2.42, O 2.43, O 2.46", "next_site_eV": 0.39, "neighbours_there_Å": "O 2.28, O 2.33, O 2.42, O 2.42, O 2.44", "guest_moves_Å": 0.1, "film's_largest_move_Å": 1.2, "lesser_sites_passed": 1}, {"top_eV": 5.66, "neighbours_at_the_top_Å": "O 2.17, O 2.23, O 2.29, O 2.33, O 2.45, Al 2.51, O 2.84", "next_site_eV": 5.24, "neighbours_there_Å": "O 2.20, O 2.21, O 2.23, O 2.35, O 2.45, O 2.63, O 3.01", "guest_moves_Å": 5.1, "film's_largest_move_Å": 1.2, "lesser_sites_passed": 2}, {"top_eV": 5.77, "neighbours_at_the_top_Å": "O 2.13, O 2.16, O 2.30, O 2.44, O 2.62, O 2.64, O 2.70, Al 2.90", "next_site_eV": 5.37, "neighbours_there_Å": "O 2.08, O 2.18, O 2.19, O 2.21, O 2.66, O 2.98", "guest_moves_Å": 1.4, "film's_largest_move_Å": 1.3}, {"top_eV": 5.53, "neighbours_at_the_top_Å": "O 2.06, O 2.14, O 2.15, O 2.33, O 2.53, O 2.94", "next_site_eV": 3.26, "neighbours_there_Å": "O 2.22, O 2.24, O 2.26, O 2.28, O 2.28, O 2.41", "guest_moves_Å": 5.2, "film's_largest_move_Å": 1.2, "lesser_sites_passed": 3}, {"top_eV": 3.71, "neighbours_at_the_top_Å": "O 2.22, O 2.25, O 2.26, O 2.27, O 2.28, O 2.41", "next_site_eV": 3.36, "neighbours_there_Å": "O 2.21, O 2.25, O 2.25, O 2.28, O 2.28, O 2.42", "guest_moves_Å": 0.1, "film's_largest_move_Å": 1.1}, {"top_eV": 5.57, "neighbours_at_the_top_Å": "O 2.20, O 2.23, O 2.25, O 2.31, O 2.48, O 2.51, O 2.51, Al 2.65", "next_site_eV": 5.07, "neighbours_there_Å": "O 2.15, O 2.16, O 2.26, O 2.52, O 2.54, Al 2.69, O 2.91, O 2.94", "guest_moves_Å": 3.8, "film's_largest_move_Å": 1.8}], "film's_bonds_changed_at_the_end": {"broken": {"Al–O": 6}, "made": {"Al–O": 4}}, "lasting_change_in_the_film_eV": -0.35}}}, "doubts": ["Some of these results are doubtful; see the notes after them."], "notes_on_the_results": {"doubts": ["The search in cell 4 was still finding lower chains or sites near its end."]}, "run_times": ["further relaxations at one charge, in r²SCAN at the searches' cutoff, in our DFT code, 4 runs (111 atoms): 424 to 571 s each on 8 vCPUs (AMD EPYC).", "a stretch of the search for hops, in r²SCAN at the searches' cutoff, in our DFT code, 12 runs (111 atoms): 1,004 to 7,595 s each on 8 vCPUs (AMD EPYC, Intel Xeon).", "searches for saddles and their ends with a learned potential, and not DFT, 14 runs (111 atoms): 342 to 820 s each on one shared H100.", "saddles from proposed paths, in r²SCAN at the searches' cutoff, in our DFT code, 4 runs (111 atoms): 670 to 2,777 s each on 8 vCPUs (AMD EPYC, Intel Xeon).", "bands that could complete a lower chain, in r²SCAN at the searches' cutoff, in our DFT code, 4 runs (111 atoms): 25 to 39 s each on one H100.", "relaxations of the film with the guest taken out, in r²SCAN at the searches' cutoff, in our DFT code, 7 runs (110 atoms): 76 to 299 s each on 4 vCPUs (AMD EPYC, AMD EPYC 9755).", "single points in r²SCAN, with the search for lower states, in our DFT code, 19 runs (110 to 111 atoms): 56 to 280 s each on 8 vCPUs (AMD EPYC 9755, Intel Xeon 6975P-C).", "a stretch of the search for hops, in r²SCAN at the searches' cutoff, in our DFT code, 9 runs (111 atoms): 236 to 863 s each on one H100.", "saddles from proposed paths, in r²SCAN at the searches' cutoff, in our DFT code, 3 runs (111 atoms): 66 to 104 s each on one H100.", "single points in r²SCAN, then r²SCAN+rVV10, then PBEsol, with the search for lower states, in our DFT code, 11 runs (111 atoms): 49 to 91 s each on 8 vCPUs (AMD EPYC, AMD EPYC 9755).", "single points in HSE06, then DD-PBE0, with the search for lower states, in our DFT code, 9 runs (111 atoms): 13 to 56 s each on one H100.", "single points in HSE06, then DD-PBE0, with the search for lower states, in our DFT code, 2 runs (111 atoms): 12 to 14 s each on one H200."]}